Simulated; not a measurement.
{"formula": "Zr3SbS8", "space_group": "R-3m", "property": "Mössbauer parameters", "of": {"nucleus": "121Sb"}, "method": {"name": "r²SCAN+rVV10", "program": "dft", "known_error": "In our tests its isomer shifts missed 16 measured ones by 0.5 mm/s on average, and its quadrupole couplings missed 83 measured ones of various elements, three of them Sb's, by 10% in the median."}, "notes": ["The parameters are for atoms at rest. Velocities are for the γ ray of 37.13 keV. The coupling is eQVzz, for the ground level's tabulated quadrupole moment Q of −543 mb (Stone, IAEA, INDC(NDS)-0833, 2021).", "The isomer shift is against InSb, from the density at the nucleus by a straight line that is fitted to the measured shifts of 16 sites. In our tests that line put InSb itself at +0.47 mm/s, and not at zero. How well it ranks similar crystals hasn't been tested.", "Spin–orbit coupling is left out, which can move the gradients at and beside Sb. In our tests it moved some heavy elements' by next to nothing, and Bi's in Bi₂Se₃ by over half."], "values": {"sites": {"Sb": {"isomer_shift_mm_per_s": -2.5, "quadrupole_coupling_mm_per_s": 1.54, "Vzz_1e21_V_per_m2": -3.52, "asymmetry": 0.0, "Vzz_axis": "along c"}}}, "structure": {"cell": {"a": 7.419, "c": 17.821}, "sites": [["Zr", "9d", 0.5, 0, 0.5], ["Sb", "3b", 0, 0, 0.5], ["S", "6c", 0, 0, 0.2468], ["S", "18h", 0.1656, 0.8344, 0.086]], "relaxed_in": "r²SCAN+rVV10", "starting_structure": "a calculated one from the Alexandria database"}, "ground_state": {"method": "r²SCAN+rVV10", "program": "dft", "energy_above_hull_meV_per_atom": 57, "magnetic_order": "none"}, "notes_on_the_results": {"notes": ["By Löwdin's projections, Sb's valence shell holds 1.64 s and 2.34 p electrons, of which the p orbital along the axis of Vzz holds 0.79 electrons, and the two across it 0.78 each on average. These counts move charge from anions to cations, so they compare only between sites with like neighbours, and to about 0.03 electron. In our tests an imbalance of under 0.2 electron followed the gradient poorly. In a few test crystals an s electron was worth about −19 mm/s of shift, and a p electron +1.", "The remaining notes are on the crystal's structure and ground state.", "The crystal's relaxation began in space group C2/m with 12 atoms in the primitive cell, and ended within 0.03 Å of the higher symmetry of space group R-3m.", "The ground state's Fermi level lies about 0.4 eV below a gap of about 0.5 eV, with 1 hole between them for every 12 atoms."]}, "run_times": {"this_property": ["r²SCAN+rVV10 single point with electric field gradients, 2 runs (12 atoms): 13 s (7×7×7 k-mesh) and 23 s (700 k-points) on 16 vCPUs (AMD EPYC).", "r²SCAN+rVV10 single point (12 atoms, 7×7×7 k-mesh): 14 s on 16 vCPUs (AMD EPYC).", "Together these used 13 vCPU-minutes."]}}